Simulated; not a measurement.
{"reaction": "MoCl6 + H2O → MoCl5(OH) + HCl", "what": "Exchange of Cl in molybdenum hexachloride with H2O, in the gas", "ligands": {"OH": "hydroxo"}, "about": "Each species is calculated as one uncharged molecule in vacuum, in its lowest form found, whatever its form in a real solid, liquid or vapour. Molecules are chosen to fill series, and some have never been made.", "series": ["Exchange of X in MoX6 with H2O, in the gas", "Exchange of Cl in MoCl6 with a co-reactant, in the gas"], "method": {"program": "The DFT code, in Gaussian basis sets, with all electrons and scalar relativity (X2C).", "structures": "Shapes, conformers and spins were searched with the learned potential OrbMol-v2. The lowest few of each spin were then relaxed in PBE0-D3(BJ), which also gave the harmonic vibrations. That used x2c-TZVPPall on C and H, and the energies' basis on other atoms.", "energies": "Single points on those structures, each with a search for lower electronic states, in x2c-TZVPPall (quadruple zeta from K on) with added diffuse functions, and with no counterpoise correction. Open shells are unrestricted, and so is a singlet where that lowers it. Each species has the spin that is lowest in ωB97M-V, which is the main method. ωB97M(2) is a double hybrid.", "CCSD(T)": "On restricted Hartree–Fock orbitals, in x2c-TZVPPall, plus MP2's change on going to x2c-QZVPPall with added diffuse functions. Hf to Hg instead have cc-pwCVTZ-PP and cc-pwCVQZ-PP, with core potentials. The valence is correlated, with any shells just under it, and the rest is frozen. It isn't extrapolated to a complete basis.", "thermal_terms": "An ideal gas at 1 bar, of rigid rotors with PBE0-D3(BJ)'s unscaled harmonic vibrations. The entropy of modes under about 100 cm⁻¹ is damped by Grimme's formula. Only one conformer counts, so entropies and free energies of floppy molecules are rough. All the methods share these terms, and the spin–orbit shift.", "charges_and_bond_orders": "Intrinsic charges and spin populations come from the DFT code's own form of intrinsic atomic orbitals, and bond orders are Wiberg–Mayer indices in similar orbitals.", "spin_orbit_coupling": "Its shift is that of self-consistent two-component PBE0, in a triple-zeta basis with spin–orbit core potentials on heavy atoms. A light degenerate radical has its first-order lowering instead, and a free F, Cl or Br atom has its hydride's shift plus that lowering (an atom's from the DFT code's built-in PBE atom)."}, "check_against_measurements": "This reaction counts as unchecked, as the check had too few cases like it. On 30 measured exchange enthalpies (nearly all the mean, per ligand, of replacing all of a centre's halides, methyls or hydrides with HF or water), ωB97M-V is off by a mean of 5 kJ/mol (11%), and passes the marks that were set beforehand.", "check_of_the_search": "Of 139 random reactions that were searched again, with 2.5 times the effort and other random starts, 0 of 263 species and 2 of 32 saddles came out over 4 kJ/mol lower. The largest fall in a barrier was 41 kJ/mol (13%). The reaction enthalpies moved by a mean of 0.1 kJ/mol (0.04%). That leaves out 1 whose repeat hadn't ended.", "products_less_reactants": {"enthalpy_at_298_K_kJ_per_mol": {"ωB97M-V": -18.0, "PBE0-D3(BJ)": -0.2, "r²SCAN-D4": -2.3, "ωB97M(2)": -10.0, "CCSD(T)": -11.3}, "agreement": "The 5 values leave its sign open, as at least one is within 4 kJ/mol of zero. They span 18 kJ/mol, or 99% of ωB97M-V's.", "its_parts_kJ_per_mol": {"ωB97M-V electronic energy": -10.3, "spin–orbit shift": 0.0, "PBE0-D3(BJ) zero-point energy": -6.4, "heating to 298 K": -1.3}, "PBE0-D3(BJ)_entropy_at_298_K_J_per_mol_K": 20, "ωB97M-V_Gibbs_energy_at_1_bar_kJ_per_mol": {"298 K": -24, "500 K": -29, "700 K": -34}, "D3(BJ)_dispersion's_part_of_PBE0's_value_kJ_per_mol": 4.0}, "barrier": {"path": "One step, in the reactant's spin, in which one molecule of the co-reactant binds to the centre, and passes a hydrogen to the leaving ligand's donor atom. No other mechanism was searched, and one may be faster. Any complex of the two reactants isn't calculated here. Where a Lewis acid meets a base such as NH3 or H2O, the barrier from their complex can be higher by 100 kJ/mol or more.", "search": "It's the lowest found in 16 tries with the learned potential OrbMol-v2, refined in PBE0-D3(BJ). It was followed downhill to both sides in PBE0-D3(BJ) too.", "check_against_measurements": "This kind of step is unchecked, as the check had no such case. A check on 9 measured activation energies (of β-hydride elimination from alkyls of B, Al and Ga, and of the decay of SiH4, Si2H6 and GeH4) missed its marks, as only 5 gave a saddle in PBE0. With ωB97M-V added for such saddles, 9 of the same cases give one, and ωB97M-V is off by a mean of 10 kJ/mol (6.3%), and most on Si2H6, whose saddle lies under its products. Its changes between like molecules are 83% off, and too few are clear for a verdict.", "from_the_separate_reactants_to_the_saddle_without_tunnelling": {"enthalpy_at_298_K_kJ_per_mol": {"ωB97M-V": 62.7, "PBE0-D3(BJ)": 69.4, "r²SCAN-D4": 65.6, "ωB97M(2)": 73.8, "CCSD(T)": 73.5}, "agreement": "The 5 values agree on its sign. They span 11 kJ/mol, or 18% of ωB97M-V's.", "its_parts_kJ_per_mol": {"ωB97M-V electronic energy": 72.4, "spin–orbit shift": -0.1, "PBE0-D3(BJ) zero-point energy": -3.4, "heating to 298 K": -6.2}, "PBE0-D3(BJ)_entropy_at_298_K_J_per_mol_K": -131, "ωB97M-V_Gibbs_energy_at_1_bar_kJ_per_mol": {"298 K": 102, "500 K": 129, "700 K": 155}, "D3(BJ)_dispersion's_part_of_PBE0's_value_kJ_per_mol": -9.7}, "saddle_in_PBE0-D3(BJ)": {"imaginary_wavenumber_cm⁻¹": 763, "breaking": [{"bond": "O–H", "length_Å": 1.214, "order": 0.39}, {"bond": "Mo–Cl", "length_Å": 3.224, "order": 0.22}], "forming": [{"bond": "Cl–H", "length_Å": 1.51, "order": 0.51}, {"bond": "Mo–O", "length_Å": 2.068, "order": 0.56}], "moving_hydrogen's_intrinsic_charge_e": 0.29, "centre's_intrinsic_charge_e": 1.33, "atoms_Å": "Mo 0.000 0.000 0.000; Cl -0.643 -1.735 1.306; Cl -1.218 1.384 2.645; Cl 0.101 -1.667 -1.557; Cl 1.445 0.893 -1.587; Cl 1.756 0.126 1.436; Cl -2.105 0.488 -0.531; O -0.072 2.042 0.320; H -0.581 1.997 1.421; H 0.812 2.425 0.344"}}, "rates": {"method": "Transition-state theory for this one path, with no tunnelling or recrossing, for a free precursor molecule in 100 Pa of the co-reactant. It's capped where the step or its reverse would outrun the collisions of hard spheres 5 Å across. Where the two bind by over about 90 kJ/mol, most of the precursor can be held as their complex, and reacts more slowly than this. It's the forward rate alone, in the high-pressure limit, so a small molecule at a reactor's pressure can be far slower, and a surface far faster. The rates aren't checked against measurements, and an error of 10 kJ/mol changes one 8-fold at 300 °C. The methods share their entropies, whose error can be tenfold too, and isn't in the spread.", "200 °C": {"log10_of_the_rate_per_s": {"ωB97M-V": -3.8, "PBE0-D3(BJ)": -4.5, "r²SCAN-D4": -4.1, "ωB97M(2)": -5.0, "CCSD(T)": -5.0}, "spread_across_methods_in_powers_of_ten": 1.2, "in_ωB97M-V": {"set_by": "the saddle", "ΔH_kJ_per_mol": 63, "log10_of_the_prefactor_of_exp(−ΔH/RT)_per_s": 3.1}}, "300 °C": {"log10_of_the_rate_per_s": {"ωB97M-V": -2.5, "PBE0-D3(BJ)": -3.1, "r²SCAN-D4": -2.8, "ωB97M(2)": -3.5, "CCSD(T)": -3.5}, "spread_across_methods_in_powers_of_ten": 1.0, "in_ωB97M-V": {"set_by": "the saddle", "ΔH_kJ_per_mol": 63, "log10_of_the_prefactor_of_exp(−ΔH/RT)_per_s": 3.2}}, "400 °C": {"log10_of_the_rate_per_s": {"ωB97M-V": -1.6, "PBE0-D3(BJ)": -2.1, "r²SCAN-D4": -1.8, "ωB97M(2)": -2.5, "CCSD(T)": -2.4}, "spread_across_methods_in_powers_of_ten": 0.9, "in_ωB97M-V": {"set_by": "the saddle", "ΔH_kJ_per_mol": 64, "log10_of_the_prefactor_of_exp(−ΔH/RT)_per_s": 3.4}}}, "species": [{"species": "MoCl6", "name": "molybdenum hexachloride", "formula": "Cl6Mo", "spin": "singlet", "starts_relaxed": {"by the learned potential": 16, "by DFT, until clearly higher": 3}, "in_PBE0-D3(BJ)": {"bonds_to_the_centre": [{"ligand": "Cl", "count": 6, "distances_Å": {"Mo–Cl": 2.278}, "bond_order": 0.94, "relaxed_force_constant_N_per_m": 203, "ligand's_intrinsic_charge_e": -0.21}], "angles_degrees": {"Cl–Mo–Cl": [90, 180]}, "centre's_charge_e": {"intrinsic": 1.27, "Bader": 2.34}, "dipole_moment_D": 0.01, "highest_filled_level_eV": -9.11, "orbital_gap_eV": 3.33, "zero_point_energy_kJ_per_mol": 21.2, "entropy_at_298_K_J_per_mol_K": 411, "strongest_harmonic_infrared_bands_[cm⁻¹,km/mol]": [[176, 68], [393, 678]], "atoms_Å": "Mo 0.000 0.000 0.000; Cl -0.511 -1.759 1.354; Cl -1.086 1.411 1.422; Cl 1.084 -1.410 -1.423; Cl 0.512 1.758 -1.356; Cl 1.937 0.326 1.153; Cl -1.937 -0.325 -1.155"}}, {"species": "H2O", "name": "water", "formula": "H2O", "smiles": "O", "spin": "singlet"}, {"species": "MoCl5(OH)", "name": "pentachloro(hydroxo)molybdenum", "formula": "HCl5MoO", "spin": "singlet", "starts_relaxed": {"by the learned potential": 24, "by DFT, until clearly higher": 4}, "in_PBE0-D3(BJ)": {"bonds_to_the_centre": [{"ligand": "Cl", "count": 2, "distances_Å": {"Mo–Cl": 2.286}, "bond_order": 0.9, "relaxed_force_constant_N_per_m": 192, "ligand's_intrinsic_charge_e": -0.24}, {"ligand": "Cl", "count": 1, "distances_Å": {"Mo–Cl": 2.356}, "bond_order": 0.76, "relaxed_force_constant_N_per_m": 128, "ligand's_intrinsic_charge_e": -0.34}, {"ligand": "Cl", "count": 2, "distances_Å": {"Mo–Cl": 2.27}, "bond_order": 0.98, "relaxed_force_constant_N_per_m": 205, "ligand's_intrinsic_charge_e": -0.21}, {"ligand": "OH", "count": 1, "distances_Å": {"Mo–O": 1.834}, "bond_order": 1.1, "relaxed_force_constant_N_per_m": 357, "ligand's_intrinsic_charge_e": -0.16}], "angles_degrees": {"Cl–Mo–Cl": [84, 87, 88, 93, 101, 172, 175], "Cl–Mo–O": [80, 93, 95, 164]}, "centre's_charge_e": {"intrinsic": 1.41, "Bader": 2.45}, "dipole_moment_D": 1.55, "highest_filled_level_eV": -8.88, "orbital_gap_eV": 3.25, "zero_point_energy_kJ_per_mol": 53.6, "entropy_at_298_K_J_per_mol_K": 434, "strongest_harmonic_infrared_bands_[cm⁻¹,km/mol]": [[379, 128], [391, 170], [477, 161], [656, 363], [3808, 218]], "atoms_Å": "Mo 0.000 0.000 0.000; Cl -0.820 0.051 -2.133; Cl 1.219 -1.978 -0.388; Cl 1.872 1.007 -0.796; Cl -1.317 1.796 0.436; Cl 0.866 0.260 2.099; O -1.232 -1.242 0.551; H -1.086 -2.195 0.539"}}, {"species": "HCl", "name": "hydrogen chloride", "formula": "HCl", "smiles": "Cl", "spin": "singlet"}], "run_times": ["search over shapes, conformers and spins, with the learned potential OrbMol-v2, 4 runs (2 to 8 atoms): 9 to 36 s each on 4 vCPUs (AMD EPYC, Intel Xeon).", "PBE0-D3(BJ) relaxations and vibrations, in the DFT code, 2 runs (7 to 8 atoms): 336 to 600 s each on 8 vCPUs (AMD EPYC).", "single points in four functionals, with PBE0's charges and bond orders, in the DFT code, 3 runs (7 to 10 atoms): 132 to 248 s each on 8 vCPUs (AMD EPYC).", "PBE0-D3(BJ) relaxations and vibrations, in the DFT code, 2 runs (2 to 3 atoms): 4 to 7 s each on 4 vCPUs (AMD EPYC).", "single points in four functionals, with PBE0's charges and bond orders, in the DFT code, 2 runs (2 to 3 atoms): 8 to 13 s each on 4 vCPUs (AMD EPYC).", "PBE0 single points without and with spin–orbit coupling, in the DFT code, 5 runs (2 to 10 atoms): 3 to 61 s each on 4 vCPUs (AMD EPYC).", "CCSD(T) in a triple-zeta basis, and MP2 in a quadruple-zeta one, in the DFT code, 3 runs (7 to 10 atoms): 116 to 359 s each on 16 vCPUs (AMD EPYC).", "CCSD(T) in a triple-zeta basis, and MP2 in a quadruple-zeta one, in the DFT code, 2 runs (2 to 3 atoms): 3 s each on 4 vCPUs (AMD EPYC).", "search for the saddle point, with the learned potential OrbMol-v2 (10 atoms): 103 s on 4 vCPUs (AMD EPYC).", "PBE0-D3(BJ) saddle search and vibrations, in the DFT code (10 atoms): 831 s on 8 vCPUs (AMD EPYC)."]}